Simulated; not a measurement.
{"formula": "Ca2V2O7", "space_group": "C2/m", "property": "electronic permittivity and Born charges", "method": {"name": "HSE06 perturbation theory, with the ions held, on the structure from r²SCAN", "program": "dft", "known_error": "In our tests of HSE06 on 19 crystals without moments, the electronic permittivity was typically 2% from the measured one, and at worst 35% too low."}, "notes": ["The indices and the reflectance, at normal incidence, hold well below the gap and above the vibrations, and the polarisability is by Clausius and Mossotti's relation. A single permittivity is a mean over directions, and the single index and the reflectance follow from the mean electronic permittivity. The principal indices are listed lowest first, and the birefringence is their spread.", "Tensors have x along a and y in the plane of a and b, and a Born tensor is that of the atom at its site's listed position, with a row for each direction of the field. An element's sites are numbered in the structure's order.", "The structure's stability wasn't tested in HSE06.", "The remaining notes are on the crystal's structure and ground state.", "In our tests on thirteen oxides of pentavalent V, the gap in r²SCAN was from 13% narrower than the measured one to 30% wider, and more often wider."], "values": {"electronic_permittivity": 3.3, "refractive_index": 1.82, "principal_refractive_indices": [1.79, 1.806, 1.851], "birefringence": 0.061, "reflectance_below_the_gap": 0.084, "electronic_polarisability_Å3_per_formula_unit": 16.7, "electronic_permittivity_tensor": [[3.43, 0, 0.01], [0, 3.2, 0], [0.01, 0, 3.26]], "born_charges_e": [{"site": "Ca", "mean": 2.73, "tensor": [[2.57, 0, 0.13], [0, 2.77, 0], [0.11, 0, 2.87]]}, {"site": "V", "mean": 4.26, "tensor": [[5.03, 0, -0.24], [0, 3.83, 0], [-0.09, 0, 3.91]]}, {"site": "O1", "mean": -2.42, "tensor": [[-5.76, 0, 1.37], [0, -0.6, 0], [1.25, 0, -0.88]]}, {"site": "O2", "mean": -1.95, "tensor": [[-1.89, 0, -1.29], [0, -1.05, 0], [-1.06, 0, -2.92]]}, {"site": "O3", "mean": -1.92, "tensor": [[-1.42, -0.36, 0.36], [-0.19, -2.62, 1.28], [0.21, 1.33, -1.71]]}]}, "structure": {"cell": {"a": 7.221, "b": 9.262, "c": 4.951, "beta": 102.31}, "sites": [["Ca", "4g", 0, 0.3054, 0], ["V", "4i", 0.225, 0, 0.4105], ["O", "2c", 0, 0, 0.5], ["O", "4i", 0.3864, 0, 0.7123], ["O", "8j", 0.2408, 0.1503, 0.2227]], "relaxed_in": "r²SCAN", "starting_structure": "a calculated one from the Alexandria database"}, "ground_state": {"method": "r²SCAN", "program": "dft", "energy_above_hull_meV_per_atom": 0, "magnetic_order": "none"}, "run_times": {"this_property": ["HSE06 single point (11 atoms, 16 k-points): 9 s on 16 vCPUs (AMD EPYC).", "HSE06 DFPT permittivity and Born charges with their ground state (11 atoms, 16 k-points): 2.2 min on 16 vCPUs (AMD EPYC).", "Together these used 37 vCPU-minutes."]}}